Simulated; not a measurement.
{"formula": "Y4CoRh", "space_group": "C2/c", "property": "Bader charges", "method": {"name": "r²SCAN, with Bader's analysis of the density", "program": "our DFT code", "known_error": "In our tests on over 100 crystals, our DFT code's and VASP's mean charges of an element differed by 0.01 e in the median, and by about 0.3 e at most, in perchlorates, where our DFT code's match a calculation with all the electrons."}, "notes": ["Sites are numbered by element in the order of the structure's list, and are given only where an element's atoms differ by 0.05 e or more.", "A Bader charge is not an oxidation state: in a salt it's usually smaller, and in an alloy it also counts how the atoms share the space.", "Our own script averages the atoms' charges, and gives any maximum of the density on a bond between two like atoms of a non-metal or metalloid to those atoms.", "Electrons between the atoms, as in an electride, count as an atom's unless the density has a maximum there.", "The remaining notes are on the crystal's structure and ground state.", "r²SCAN puts the magnetic metals Cr, Fe and Co too low in energy beside many of their compounds, so one that has been made can seem unstable, most of all where that element is among its competing phases.", "r²SCAN can give a metal moments that are too large, or that the real one lacks, and can choose the wrong order."], "caution": "The crystal's structure or ground state is in some doubt; see the notes after the results.", "structure": {"cell": {"a": 8.943, "b": 12.911, "c": 6.29, "beta": 124.55}, "sites": [["Y", "8f", 0.129, 0.1752, 0.099], ["Y", "8f", 0.1996, 0.4376, 0.2622], ["Co", "4e", 0, 1.0003, 0.25], ["Rh", "4e", 0, 0.6383, 0.25]], "relaxed_in": "r²SCAN", "starting_structure": "a calculated one from the Alexandria database"}, "values": {"mean_charges_e": {"Y": 1.26, "Co": -2.23, "Rh": -2.79}, "charges_of_unlike_sites_e": {"Y1": 1.29, "Y2": 1.22}, "mean_basin_volumes_Å3": {"Y": 20.4, "Co": 28.7, "Rh": 39.1}}, "ground_state": {"method": "r²SCAN", "program": "our DFT code", "energy_above_hull_meV_per_atom": 63, "magnetic_order": "ferrimagnetic", "kind_of_order_is_decided_in_this_method": false}, "notes_on_the_results": {"notes": ["The remaining notes are on the crystal's structure and ground state.", "The magnetic order is undecided, since the lowest states are too close to rank with confidence."]}, "run_times": {"this_property": ["Our DFT code, r²SCAN single point with Bader charges, 2 runs (12 atoms, 320 k-points, spin-polarised): 1.9 to 5.6 min each on 16 vCPUs (AMD EPYC)."]}}